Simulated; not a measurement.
{"formula": "La2Pd4InP3", "space_group": "P-4m2", "property": "plasma frequency and Fermi velocity", "method": {"name": "r²SCAN", "program": "The DFT code and BoltzTraP2 26.3.1", "known_error": "In our tests on 28 metals, its plasma frequencies missed the measured ones by 13% in the median and were mostly too high, most of all in the magnets Fe and FeSn, at 1.7 and 2.6 times the measured."}, "notes": ["BoltzTraP2 interpolated the bands from 115 irreducible k-points. The sums over the Fermi surface are at 300 K, without spin–orbit coupling. The plasma frequency is Drude's, unscreened. All electrons are taken to have one mean free path λ, which isn't calculated. Correlations that make electrons heavier are left out."], "structure": {"cell": {"a": 4.19, "c": 10.819}, "sites": [["La", "2g", 0, 0.5, 0.2302], ["Pd", "1a", 0, 0, 0], ["Pd", "1b", 0.5, 0.5, 0], ["Pd", "2g", 0, 0.5, 0.6525], ["In", "1c", 0.5, 0.5, 0.5], ["P", "1d", 0, 0, 0.5], ["P", "2g", 0, 0.5, 0.8714]], "relaxed_in": "r²SCAN", "starting_structure": "a calculated one from the Alexandria database"}, "values": {"plasma_frequency_eV": 3.18, "rms_fermi_velocity_1e5_m_per_s": 5.09, "resistivity_times_mean_free_path_1e-16_ohm_m2": 25.7, "lowest_plasma_frequency_eV": 2.35, "highest_plasma_frequency_eV": 3.53, "resistivity_times_mean_free_path_along_best_axis_1e-16_ohm_m2": 20.6, "resistivity_times_mean_free_path_along_worst_axis_1e-16_ohm_m2": 50.7}, "ground_state": {"method": "r²SCAN", "program": "dft", "energy_above_hull_meV_per_atom": 118, "magnetic_order": "none"}, "notes_on_the_results": {"notes": ["The plasma frequency is 3.53 eV in the ab plane and 2.35 along c, with a root mean square of 3.18. On their own k-mesh, these sums have 0.28 states per eV and atom at the Fermi level.", "The resistivity times λ is 20.6 × 10⁻¹⁶ Ω m² in the ab plane and 50.7 along c, with a harmonic mean of 25.7."]}, "run_times": {"this_property": ["r²SCAN single point with band energies (10 atoms, 256 k-points, bands at 50 k-points): 28 s on 4 vCPUs (Intel Xeon).", "r²SCAN single point with band energies, 2 runs (10 atoms, 256 k-points): 12 s (bands at 115 k-points) and 30 s (bands at 320 k-points) on 16 vCPUs (Intel Xeon).", "BoltzTraP2, band interpolation and Boltzmann transport, 2 runs (10 atoms, 5 bands): 2 s (50 irreducible k-points) and 3 s (115 irreducible k-points) on 4 vCPUs (AMD EPYC).", "Together these used 13 vCPU-minutes."]}}